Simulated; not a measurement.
{"series": "Ions by the loss of Me from MMe3(C2H4), in the gas", "what_changes": "the central atom, M", "about": "These values are gathered from the members' own records, and the series may have further members that aren't given here. A pair of members is compared in the methods that have both. The methods disagree on it if two put it in opposite orders, each by more than any stated margin, and it's otherwise too close to tell if one is within that margin. Signs are counted likewise. A percentage is null where the mean size is within the margin. Agreement between methods doesn't show that they're right.", "quantities": [{"quantity": "the threshold at 0 K of dissociative attachment, with the electron on what is lost, in eV", "methods_and_checks": ["A threshold is the least energy that an electron has to bring for the parts at rest, with no barrier or resonance calculated, and a negative one means that the step gives out energy. Single points in PySCF, in a triple-zeta basis with diffuse functions (quadruple zeta for CCSD(T)), on ωB97X-D3(BJ) structures, with a shared spin–orbit shift and, unless the value is vertical, zero-point energy. A member may never have been made. Each ion has the lowest form that any start reached. Other isomers weren't searched for, and may lie lower. Thresholds of attachment aren't checked against measurements."], "members": [{"member": "e⁻ + AlMe3(C2H4) → AlMe2(C2H4) + CH3⁻", "ωB97M-V": 2.68, "PBE0-D3(BJ)": 2.55, "r²SCAN-D4": 2.45, "B2GP-PLYP-D3(BJ)": 2.69, "CCSD(T)": 2.69}, {"member": "e⁻ + GaMe3(C2H4) → GaMe2(C2H4) + CH3⁻", "ωB97M-V": 2.71, "PBE0-D3(BJ)": 2.59, "r²SCAN-D4": 2.5, "B2GP-PLYP-D3(BJ)": 2.74, "CCSD(T)": 2.73}, {"member": "e⁻ + InMe3(C2H4) → InMe2(C2H4) + CH3⁻", "ωB97M-V": 2.68, "PBE0-D3(BJ)": 2.56, "r²SCAN-D4": 2.46, "B2GP-PLYP-D3(BJ)": 2.7, "CCSD(T)": 2.68}], "agreement": {"margin": 0.05, "all methods": {"on_each_member's_sign": {"agree": 3, "disagree": 0}, "on_each_pair's_order": {"agree": 0, "disagree": 0, "too_close_to_tell": 3}}, "PBE0-D3(BJ) against ωB97M-V": {"on_each_member's_sign": {"agree": 3, "disagree": 0}, "on_each_pair's_order": {"agree": 0, "disagree": 0, "too_close_to_tell": 3}, "mean_difference": -0.123, "mean_absolute_difference_as_percent_of_the_mean_size": 4.6, "mean_absolute_difference_in_changes_between_members_as_percent_of_their_mean_size": null}, "r²SCAN-D4 against ωB97M-V": {"on_each_member's_sign": {"agree": 3, "disagree": 0}, "on_each_pair's_order": {"agree": 0, "disagree": 0, "too_close_to_tell": 3}, "mean_difference": -0.22, "mean_absolute_difference_as_percent_of_the_mean_size": 8.2, "mean_absolute_difference_in_changes_between_members_as_percent_of_their_mean_size": null}, "B2GP-PLYP-D3(BJ) against ωB97M-V": {"on_each_member's_sign": {"agree": 3, "disagree": 0}, "on_each_pair's_order": {"agree": 0, "disagree": 0, "too_close_to_tell": 3}, "mean_difference": 0.02, "mean_absolute_difference_as_percent_of_the_mean_size": 0.7, "mean_absolute_difference_in_changes_between_members_as_percent_of_their_mean_size": null}, "CCSD(T) against ωB97M-V": {"on_each_member's_sign": {"agree": 3, "disagree": 0}, "on_each_pair's_order": {"agree": 0, "disagree": 0, "too_close_to_tell": 3}, "mean_difference": 0.01, "mean_absolute_difference_as_percent_of_the_mean_size": 0.4, "mean_absolute_difference_in_changes_between_members_as_percent_of_their_mean_size": null}}}, {"quantity": "the threshold at 0 K of dissociative ionisation, in eV", "methods_and_checks": ["A threshold is the least energy that an electron has to bring for the parts at rest, with no barrier or resonance calculated, and a negative one means that the step gives out energy. Single points in PySCF, in a triple-zeta basis with diffuse functions (quadruple zeta for CCSD(T)), on ωB97X-D3(BJ) structures, with a shared spin–orbit shift and, unless the value is vertical, zero-point energy. A member may never have been made. Each ion has the lowest form that any start reached. Other isomers weren't searched for, and may lie lower. The check that follows covers only the members that are marked as within it. On 16 measured thresholds of dissociative ionisation (of halomethanes, three hydrides and three carbonyls), ωB97M-V is off by a mean of 0.25 eV (2.1%), which passes the limit of 3% that was set beforehand, as do its trends."], "members": [{"member": "e⁻ + AlMe3(C2H4) → AlMe2(C2H4)⁺ + CH3 + 2 e⁻", "ωB97M-V": 8.92, "PBE0-D3(BJ)": 8.84, "r²SCAN-D4": 8.76, "B2GP-PLYP-D3(BJ)": 8.84, "CCSD(T)": 8.97}, {"member": "e⁻ + GaMe3(C2H4) → GaMe2(C2H4)⁺ + CH3 + 2 e⁻", "ωB97M-V": 8.61, "PBE0-D3(BJ)": 8.5, "r²SCAN-D4": 8.44, "B2GP-PLYP-D3(BJ)": 8.54, "CCSD(T)": 8.7}, {"member": "e⁻ + InMe3(C2H4) → InMe2(C2H4)⁺ + CH3 + 2 e⁻", "ωB97M-V": 8.18, "PBE0-D3(BJ)": 8.02, "r²SCAN-D4": 7.93, "B2GP-PLYP-D3(BJ)": 8.05, "CCSD(T)": 8.2}], "agreement": {"margin": 0.05, "all methods": {"on_each_member's_sign": {"agree": 3, "disagree": 0}, "on_each_pair's_order": {"agree": 3, "disagree": 0}}, "PBE0-D3(BJ) against ωB97M-V": {"on_each_member's_sign": {"agree": 3, "disagree": 0}, "on_each_pair's_order": {"agree": 3, "disagree": 0}, "mean_difference": -0.117, "mean_absolute_difference_as_percent_of_the_mean_size": 1.4, "mean_absolute_difference_in_changes_between_members_as_percent_of_their_mean_size": 10.8}, "r²SCAN-D4 against ωB97M-V": {"on_each_member's_sign": {"agree": 3, "disagree": 0}, "on_each_pair's_order": {"agree": 3, "disagree": 0}, "mean_difference": -0.193, "mean_absolute_difference_as_percent_of_the_mean_size": 2.3, "mean_absolute_difference_in_changes_between_members_as_percent_of_their_mean_size": 12.2}, "B2GP-PLYP-D3(BJ) against ωB97M-V": {"on_each_member's_sign": {"agree": 3, "disagree": 0}, "on_each_pair's_order": {"agree": 3, "disagree": 0}, "mean_difference": -0.0933, "mean_absolute_difference_as_percent_of_the_mean_size": 1.1, "mean_absolute_difference_in_changes_between_members_as_percent_of_their_mean_size": 8.1}, "CCSD(T) against ωB97M-V": {"on_each_member's_sign": {"agree": 3, "disagree": 0}, "on_each_pair's_order": {"agree": 3, "disagree": 0}, "mean_difference": 0.0533, "mean_absolute_difference_as_percent_of_the_mean_size": 0.6, "mean_absolute_difference_in_changes_between_members_as_percent_of_their_mean_size": 9.5}}}, {"quantity": "the threshold at 0 K of dissociative attachment, with the electron on what remains, in eV", "methods_and_checks": ["A threshold is the least energy that an electron has to bring for the parts at rest, with no barrier or resonance calculated, and a negative one means that the step gives out energy. Single points in PySCF, in a triple-zeta basis with diffuse functions (quadruple zeta for CCSD(T)), on ωB97X-D3(BJ) structures, with a shared spin–orbit shift and, unless the value is vertical, zero-point energy. A member may never have been made. Each ion has the lowest form that any start reached. Other isomers weren't searched for, and may lie lower. Thresholds of attachment aren't checked against measurements."], "members": [{"member": "e⁻ + AlMe3(C2H4) → AlMe2(C2H4)⁻ + CH3", "ωB97M-V": 1.46, "PBE0-D3(BJ)": 1.35, "r²SCAN-D4": 1.2, "B2GP-PLYP-D3(BJ)": 1.43, "CCSD(T)": 1.37}, {"member": "e⁻ + GaMe3(C2H4) → GaMe2(C2H4)⁻ + CH3", "ωB97M-V": 1.7, "PBE0-D3(BJ)": 1.59, "r²SCAN-D4": 1.45, "B2GP-PLYP-D3(BJ)": 1.69, "CCSD(T)": 1.61}, {"member": "e⁻ + InMe3(C2H4) → InMe2(C2H4)⁻ (as loosely held pieces) + CH3", "note": "InMe2(C2H4)⁻ has 2 stretched or broken In–C bonds (3.10, 3.15 Å). Without the long bonds, its pieces are C2H6In (Hirshfeld charge -0.96) and C2H4 (Hirshfeld charge -0.04). So this value isn't comparable with an intact ion's.", "ωB97M-V": 1.69, "PBE0-D3(BJ)": 1.6, "r²SCAN-D4": 1.39, "B2GP-PLYP-D3(BJ)": 1.59, "CCSD(T)": 1.59}], "agreement": {"margin": 0.05, "all methods": {"on_each_member's_sign": {"agree": 3, "disagree": 0}, "on_each_pair's_order": {"agree": 2, "disagree": 0, "too_close_to_tell": 1}}, "PBE0-D3(BJ) against ωB97M-V": {"on_each_member's_sign": {"agree": 3, "disagree": 0}, "on_each_pair's_order": {"agree": 2, "disagree": 0, "too_close_to_tell": 1}, "mean_difference": -0.103, "mean_absolute_difference_as_percent_of_the_mean_size": 6.4, "mean_absolute_difference_in_changes_between_members_as_percent_of_their_mean_size": 8.3}, "r²SCAN-D4 against ωB97M-V": {"on_each_member's_sign": {"agree": 3, "disagree": 0}, "on_each_pair's_order": {"agree": 2, "disagree": 0, "too_close_to_tell": 1}, "mean_difference": -0.27, "mean_absolute_difference_as_percent_of_the_mean_size": 16.7, "mean_absolute_difference_in_changes_between_members_as_percent_of_their_mean_size": 20.8}, "B2GP-PLYP-D3(BJ) against ωB97M-V": {"on_each_member's_sign": {"agree": 3, "disagree": 0}, "on_each_pair's_order": {"agree": 2, "disagree": 0, "too_close_to_tell": 1}, "mean_difference": -0.0467, "mean_absolute_difference_as_percent_of_the_mean_size": 2.9, "mean_absolute_difference_in_changes_between_members_as_percent_of_their_mean_size": 37.5}, "CCSD(T) against ωB97M-V": {"on_each_member's_sign": {"agree": 3, "disagree": 0}, "on_each_pair's_order": {"agree": 2, "disagree": 0, "too_close_to_tell": 1}, "mean_difference": -0.0933, "mean_absolute_difference_as_percent_of_the_mean_size": 5.8, "mean_absolute_difference_in_changes_between_members_as_percent_of_their_mean_size": 4.2}}}]}